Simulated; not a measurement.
{"formula": "C14H8N2S2", "space_group": "P2_1/c", "property": "spin–orbit splittings at the band edges", "method": {"name": "r²SCAN with spin–orbit coupling", "program": "dft", "known_error": "In our tests on 11 semiconductors with no atom heavier than tellurium, r²SCAN's split-off energies were typically 5% under the measured ones (in Carrier and Wei, arXiv:cond-mat/0403409), while its gaps are usually too narrow, and its spin splittings have had only one test against measurement (Sakano et al., arXiv:1205.3005)."}, "notes": ["The bands, and so the gap, were made self-consistent with spin–orbit coupling, with no atom moved.", "The crystal has an inversion, which with time reversal keeps every level twofold, so no band's spins are split.", "The remaining notes are on the crystal's structure and ground state.", "In a crystal of molecules, the gap in r²SCAN+rVV10 was typically 35 to 45% narrower than by G₀W₀ in our tests."], "structure": {"cell": {"a": 8.757, "b": 5.952, "c": 11.359, "beta": 110.7}, "sites": [["C", "4e", 0.0506, 0.0952, 0.0274], ["C", "4e", 0.1992, 0.1049, 0.6647], ["C", "4e", 0.2124, 0.1158, 0.544], ["C", "4e", 0.2789, 0.5612, 0.2508], ["C", "4e", 0.3063, 0.5438, 0.0097], ["C", "4e", 0.3717, 0.7172, 0.2148], ["C", "4e", 0.3848, 0.7089, 0.0953], ["H", "4e", 0.2678, 0.5671, 0.3427], ["H", "4e", 0.315, 0.5346, 0.9171], ["H", "4e", 0.4359, 0.6519, 0.7798], ["H", "4e", 0.4588, 0.6664, 0.5707], ["N", "4e", 0.128, 0.212, 0.969], ["S", "4e", 0.0748, 0.1801, 0.1801]], "relaxed_in": "r²SCAN+rVV10", "starting_structure": "a measured one from the Crystallography Open Database"}, "values": {"r²SCAN_gap_without_the_coupling_eV": 2.28, "r²SCAN_gap_with_the_coupling_eV": 2.28, "valence_top_at": "Γ", "conduction_bottom_at": "Γ", "valence_spin_splitting_meV": 0, "valence_spin_splitting_coefficient_α_eV_Å": 0, "conduction_spin_splitting_meV": 0, "conduction_spin_splitting_coefficient_α_eV_Å": 0}, "ground_state": {"method": "r²SCAN+rVV10", "program": "dft", "energy_above_hull_meV_per_atom": 213, "magnetic_order": "none"}, "notes_on_the_results": {"notes": ["Without the coupling, neither edge is a threefold level that lies clear of the other bands, so no split-off energy is given."]}, "run_times": {"this_property": ["r²SCAN single point, 2 runs (52 atoms): 6 s (24 k-points) and 11 s (80 k-points) on 16 vCPUs (AMD EPYC).", "r²SCAN single point with band energies, 2 runs (52 atoms, 24 k-points): 6 s (bands at 5 k-points) and 15 s (bands at 60 k-points) on 16 vCPUs (AMD EPYC).", "r²SCAN+SOC single point with band energies (52 atoms, 24 k-points, with a search for the band edges over many further k-points): 21 s on 16 vCPUs (AMD EPYC).", "Together these used 16 vCPU-minutes."]}}